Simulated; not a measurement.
{"material": "amorphous SiO₂/largely crystalline HfO₂ with an oxide layer of 75% Al and 25% Hg", "family": "dipole layers between amorphous silica and largely crystalline hafnia", "design": {"dopant": "Al", "codopant": "Hg", "share": 25}, "added_cations_1e14_per_cm2": {"Al": 5.44, "Hg": 1.81}, "method": "Learned potentials made this structure. NEP89 quenched the two films, and PET-MAD relaxed them, and then, with every mass set to 25 u, melted the middle of the stack at 5000 K, held it at 3200 K for 4.5 ps, cooled it to 1400 K in 9 ps and then to 100 K, and relaxed it. r²SCAN at 500 eV (PAW, Γ point, dipole correction) then relaxed it for up to 12 steps, towards 0.12 eV/Å. Atoms tagged 0 stayed where the potentials put them, and those tagged 2 moved as one body. The undoped stacks' and crystalline oxides' values were calculated beforehand in the DFT code, with the same PAW files. A threshold shift is the vacuum step of a blank, which is the same stack with a layer of HfO₂, less this stack's.", "check_against_measurements": "This method missed its check: for six elements, differences between mean shifts were 0.32 V off, where 0.25 was allowed and predicting no change gives 0.44. That supports a large change's direction, and not its size. The other quantities are unchecked. Measured with Al alone, in other stacks: +40 mV for each 10¹⁴/cm² (Suarez-Segovia et al., IEEE Electron Device Letters), and +0.12 V for 0.56 nm of its oxide (Zheng et al., IEEE Transactions on Electron Devices, 2022). No measured shift was compared for Hg.", "limits": "There is no silicon channel, gate metal or fixed charge, and the layer was put at the interface by hand. The potentials have no explicit long-range electrostatics. PET-MAD's energies favour large dipoles more than r²SCAN's do, so it probably exaggerates differences between layers. The slab's free faces can set its gap. The melt's height is fixed by an assumed volume for each oxide, which the added thickness mostly repeats.", "note": "This is one small glass. Its step scatters from glass to glass by 0.6 to 1.2 V, depending on the layer, so only the mean of many is a prediction. A state's shares are as the DFT code divides it among the atoms, and another division would give other shares.", "zero_of_the_shifts": "The blank only adds HfO₂ to HfO₂, which should shift nothing, yet its vacuum step lies 0.26 ± 0.05 V from that of the stack with no layer, for an unknown cause. So the zero of these shifts is unsure by about that much, and those from the blank were mostly more negative than the measured ones.", "threshold_shift_of_all_cells_V": {"mean": -0.363, "standard_error": 0.088, "cells": 101, "mean_from_the_stack_with_no_layer": -0.082}, "r2SCAN": {"vacuum_step_hafnia_less_silica_eV": -1.604, "slab_gap_eV": 3.482, "highest_filled_state_shares": {"Si": 0.0, "O": 0.94, "Hf": 0.05, "Al": 0.01, "Hg": 0.0}, "lowest_empty_state_shares": {"Si": 0.04, "O": 0.52, "Hf": 0.02, "Al": 0.01, "Hg": 0.42}, "threshold_shift_V": 0.232, "largest_force_left_eV_per_angstrom": 0.118, "dopants": {"Al": {"effective_coordination_number": 4.01, "oxygen_bond_angstrom": 1.782, "share_of_its_oxygens_on_Si": 0.23, "share_of_its_oxygens_on_Hf": 0.68}, "Hg": {"effective_coordination_number": 1.99, "oxygen_bond_angstrom": 2.021, "share_of_its_oxygens_on_Si": 0.75, "share_of_its_oxygens_on_Hf": 0.25}}, "Si_O_Si_bridges": 42, "oxygens_on_one_Si": 12, "O_O_bonds": 0}, "structure_from_the_learned_potentials": {"cell_angstrom": [10.5, 10.5, 29.0], "elements": "Si Si Si O Si O Si O O O O Si Si Si Si O O Si O Si Si O O Si O Si O O Si O O Si O Si O Si Si O Si Si Si O O O O O O O O Si O O O O Si O O O O O O O O O O O O O O O O O O Hf Hf O O O O O O O O O Hf O O O O O O O O Hf O O O Hf O Hf O O Hf O Hf Hf Hf O O O Hf O O Hf Hf O O Hf O O Hf Hf O O O Hf Hf O O Hf Hf O Hf O O O O Hf Hf O O Hf O O Al O O Al Al Hg O O O O O O Hg O Al Al Al O O", "tags": "1011110001110111010111011010011010000100011100000101010010010000010101112111121121112221222121112212112211222222221122221121211112112121121212211111111111111111111", "positions_angstrom": [[2.938, 6.144, 11.55], [4.583, 10.281, 6.35], [5.842, 6.968, 11.478], [2.342, 9.682, 11.883], [0.07, 9.222, 14.734], [8.146, 4.082, 10.342], [7.96, 3.932, 8.736], [3.571, 0.845, 5.593], [2.392, 4.998, 7.855], [7.046, 3.519, 13.464], [5.827, 6.903, 9.878], [2.37, 0.084, 16.265], [2.43, 1.911, 6.109], [2.049, 0.714, 11.417], [2.867, 3.455, 12.901], [2.849, 0.808, 10.029], [4.439, 0.126, 7.953], [8.644, 3.31, 13.384], [9.932, 1.533, 7.609], [8.355, 5.304, 11.405], [9.337, 0.823, 11.527], [4.436, 6.446, 12.136], [4.771, 2.489, 9.131], [1.153, 8.565, 11.928], [4.514, 3.624, 13.019], [3.667, 1.329, 8.755], [3.086, 6.451, 9.973], [2.744, 3.464, 5.681], [8.448, 7.494, 6.907], [9.46, 10.35, 15.038], [7.301, 6.553, 14.632], [3.612, 7.319, 6.638], [2.482, 4.603, 11.783], [7.721, 10.218, 6.169], [0.664, 5.128, 5.989], [2.115, 6.365, 8.686], [6.062, 6.389, 8.376], [9.024, 2.13, 12.379], [2.249, 4.91, 6.23], [8.604, 1.15, 8.462], [9.87, 1.815, 6.005], [9.158, 3.045, 14.871], [0.272, 8.471, 10.535], [8.927, 6.601, 10.616], [9.361, 3.34, 5.668], [0.924, 1.578, 5.54], [7.606, 2.42, 8.278], [9.434, 7.773, 8.185], [8.337, 8.736, 5.867], [10.017, 7.326, 9.643], [4.711, 6.505, 7.516], [2.606, 1.946, 12.313], [7.852, 10.403, 7.782], [6.241, 8.382, 12.046], [9.651, 4.77, 6.411], [9.295, 4.494, 7.984], [0.634, 6.233, 9.28], [6.132, 10.405, 5.824], [3.072, 6.178, 5.581], [6.87, 5.776, 11.988], [4.128, 8.732, 6.051], [7.008, 7.414, 7.601], [8.808, 6.131, 6.077], [6.715, 4.896, 8.366], [2.352, 7.602, 7.647], [0.202, 8.964, 13.14], [8.712, 0.802, 5.426], [1.863, 7.133, 12.229], [2.51, 1.845, 7.737], [8.847, 0.95, 10.0], [0.448, 0.774, 11.378], [9.196, 4.709, 12.641], [8.681, 1.621, 23.501], [6.105, 5.062, 14.315], [8.42, 6.821, 19.489], [4.6, 5.126, 19.892], [4.373, 5.819, 15.136], [8.65, 3.372, 21.547], [10.04, 7.834, 15.324], [7.308, 5.02, 19.567], [0.996, 8.607, 23.574], [7.553, 8.868, 16.716], [7.244, 8.655, 19.469], [2.038, 1.583, 19.291], [4.805, 5.11, 22.031], [8.684, 8.614, 23.51], [8.648, 10.361, 21.555], [1.166, 3.666, 18.13], [5.925, 3.363, 21.734], [3.435, 1.614, 23.513], [8.653, 6.872, 21.545], [4.536, 1.718, 19.79], [0.68, 6.866, 21.745], [2.893, 3.552, 19.388], [6.98, 6.648, 17.777], [9.859, 5.245, 19.828], [3.436, 8.605, 23.501], [7.394, 6.863, 23.127], [2.172, 5.611, 19.373], [10.06, 5.118, 22.032], [2.537, 9.824, 17.715], [4.244, 8.422, 19.805], [7.389, 3.367, 23.127], [3.401, 6.843, 21.553], [8.5, 7.042, 16.169], [3.431, 10.497, 19.397], [10.061, 8.613, 22.044], [3.395, 10.366, 21.556], [3.396, 3.354, 21.547], [3.434, 5.101, 23.507], [10.061, 1.615, 22.039], [0.994, 1.616, 23.569], [0.991, 5.115, 23.565], [7.392, 10.365, 23.135], [5.839, 8.412, 17.979], [4.389, 6.771, 17.888], [0.673, 3.365, 21.748], [2.145, 10.361, 23.144], [6.245, 8.611, 23.559], [0.674, 10.362, 21.761], [8.137, 3.11, 19.527], [5.816, 4.932, 18.111], [6.24, 5.114, 23.556], [6.385, 10.299, 14.237], [8.681, 5.122, 23.498], [0.313, 1.802, 18.082], [3.472, 7.204, 16.122], [6.41, 3.074, 18.384], [6.772, 4.388, 16.159], [2.144, 6.857, 23.138], [0.501, 5.64, 18.034], [4.86, 8.748, 16.154], [4.804, 1.615, 22.037], [9.379, 0.248, 17.702], [6.242, 1.62, 23.56], [9.81, 1.618, 19.927], [6.67, 0.863, 16.668], [4.812, 8.609, 22.034], [8.664, 10.147, 19.497], [5.92, 10.364, 21.75], [5.136, 10.324, 18.321], [2.145, 3.361, 23.136], [5.926, 6.859, 21.736], [3.993, 3.763, 17.73], [7.082, 9.591, 12.892], [3.786, 0.654, 15.697], [7.301, 1.203, 19.602], [5.404, 10.446, 15.645], [8.247, 10.466, 16.312], [2.978, 3.544, 15.979], [9.818, 8.616, 20.035], [1.363, 1.328, 16.465], [9.062, 2.948, 17.74], [1.803, 6.475, 16.757], [2.041, 3.692, 14.236], [9.48, 5.239, 16.541], [4.981, 3.041, 11.055], [9.643, 7.189, 17.998], [3.58, 6.67, 19.676], [8.52, 3.809, 16.271], [5.985, 1.374, 18.424], [8.495, 10.103, 12.117], [1.645, 9.468, 15.277]]}, "structure_after_r2SCAN": {"cell_angstrom": [10.5, 10.5, 29.0], "elements": "Si Si Si O Si O Si O O O O Si Si Si Si O O Si O Si Si O O Si O Si O O Si O O Si O Si O Si Si O Si Si Si O O O O O O O O Si O O O O Si O O O O O O O O O O O O O O O O O O Hf Hf O O O O O O O O O Hf O O O O O O O O Hf O O O Hf O Hf O O Hf O Hf Hf Hf O O O Hf O O Hf Hf O O Hf O O Hf Hf O O O Hf Hf O O Hf Hf O Hf O O O O Hf Hf O O Hf O O Al O O Al Al Hg O O O O O O Hg O Al Al Al O O", "tags": "1011110001110111010111011010011010000100011100000101010010010000010101112111121121112221222121112212112211222222221122221121211112112121121212211111111111111111111", "positions_angstrom": [[2.948, 6.078, 11.551], [4.583, 10.281, 6.35], [5.858, 6.892, 11.49], [2.38, 9.604, 11.874], [0.111, 9.019, 14.756], [8.156, 4.047, 10.339], [7.96, 3.932, 8.736], [3.571, 0.845, 5.593], [2.392, 4.998, 7.855], [7.118, 3.375, 13.41], [5.828, 6.862, 9.89], [2.425, -0.173, 16.301], [2.43, 1.911, 6.109], [2.077, 0.636, 11.405], [2.897, 3.366, 12.918], [2.889, 0.766, 10.031], [4.439, 0.126, 7.953], [8.727, 3.24, 13.35], [9.932, 1.533, 7.609], [8.366, 5.257, 11.409], [9.382, 0.772, 11.498], [4.441, 6.396, 12.136], [4.771, 2.489, 9.131], [1.172, 8.499, 11.923], [4.551, 3.515, 13.024], [3.667, 1.329, 8.755], [3.08, 6.402, 9.976], [2.744, 3.464, 5.681], [8.448, 7.494, 6.907], [9.496, 10.131, 15.099], [7.371, 6.337, 14.681], [3.612, 7.319, 6.638], [2.513, 4.537, 11.822], [7.721, 10.218, 6.169], [0.664, 5.128, 5.989], [2.115, 6.365, 8.686], [6.062, 6.389, 8.376], [9.185, 2.116, 12.32], [2.249, 4.91, 6.23], [8.604, 1.15, 8.462], [9.87, 1.815, 6.005], [9.233, 2.926, 14.828], [0.275, 8.426, 10.542], [8.921, 6.559, 10.609], [9.361, 3.34, 5.668], [0.924, 1.578, 5.54], [7.606, 2.42, 8.278], [9.434, 7.773, 8.185], [8.337, 8.736, 5.867], [10.008, 7.298, 9.64], [4.711, 6.505, 7.516], [2.6, 1.868, 12.322], [7.852, 10.403, 7.782], [6.305, 8.298, 12.046], [9.651, 4.77, 6.411], [9.295, 4.494, 7.984], [0.631, 6.218, 9.262], [6.132, 10.405, 5.824], [3.072, 6.178, 5.581], [6.875, 5.694, 12.0], [4.128, 8.732, 6.051], [7.008, 7.414, 7.601], [8.808, 6.131, 6.077], [6.715, 4.896, 8.366], [2.352, 7.602, 7.647], [0.235, 8.884, 13.149], [8.712, 0.802, 5.426], [1.86, 7.058, 12.222], [2.51, 1.845, 7.737], [8.843, 0.905, 9.992], [0.481, 0.65, 11.308], [9.226, 4.675, 12.64], [8.754, 1.337, 23.535], [6.183, 4.856, 14.35], [8.502, 6.544, 19.519], [4.676, 4.846, 19.923], [4.445, 5.594, 15.167], [8.724, 3.088, 21.581], [10.082, 7.604, 15.285], [7.387, 4.739, 19.586], [1.07, 8.323, 23.609], [7.63, 8.614, 16.78], [7.317, 8.372, 19.517], [2.116, 1.307, 19.318], [4.878, 4.825, 22.065], [8.758, 8.329, 23.545], [8.721, 10.076, 21.589], [1.236, 3.399, 18.18], [5.998, 3.078, 21.769], [3.508, 1.33, 23.547], [8.727, 6.587, 21.58], [4.608, 1.444, 19.819], [0.754, 6.581, 21.78], [2.97, 3.278, 19.419], [7.058, 6.381, 17.814], [9.936, 4.972, 19.862], [3.51, 8.32, 23.535], [7.468, 6.578, 23.162], [2.249, 5.344, 19.409], [10.134, 4.833, 22.066], [2.601, 9.551, 17.746], [4.315, 8.135, 19.835], [7.463, 3.083, 23.161], [3.475, 6.559, 21.587], [8.586, 6.803, 16.206], [3.496, 10.223, 19.432], [10.134, 8.328, 22.078], [3.469, 10.082, 21.59], [3.47, 3.069, 21.582], [3.508, 4.816, 23.541], [10.135, 1.331, 22.074], [1.067, 1.331, 23.604], [1.065, 4.831, 23.599], [7.466, 10.08, 23.169], [5.902, 8.129, 18.03], [4.459, 6.495, 17.923], [0.746, 3.081, 21.783], [2.219, 10.076, 23.179], [6.319, 8.326, 23.593], [0.748, 10.078, 21.795], [8.213, 2.831, 19.552], [5.9, 4.654, 18.134], [6.313, 4.829, 23.591], [6.419, 10.08, 14.289], [8.755, 4.837, 23.532], [0.39, 1.541, 18.126], [3.537, 6.958, 16.163], [6.484, 2.798, 18.419], [6.846, 4.129, 16.179], [2.218, 6.572, 23.172], [0.582, 5.375, 18.072], [4.936, 8.491, 16.211], [4.878, 1.33, 22.071], [9.452, -0.014, 17.753], [6.316, 1.336, 23.594], [9.887, 1.35, 19.964], [6.731, 0.6, 16.727], [4.886, 8.324, 22.069], [8.729, 9.861, 19.535], [5.993, 10.08, 21.785], [5.207, 10.047, 18.37], [2.218, 3.077, 23.17], [6.0, 6.575, 21.77], [4.06, 3.487, 17.754], [7.143, 9.486, 12.912], [3.843, 0.389, 15.746], [7.372, 0.922, 19.641], [5.46, 10.193, 15.707], [8.304, 10.216, 16.381], [3.049, 3.36, 15.992], [9.903, 8.347, 20.069], [1.426, 1.076, 16.503], [9.127, 2.686, 17.748], [1.884, 6.215, 16.8], [2.092, 3.563, 14.274], [9.549, 4.998, 16.585], [4.982, 3.004, 11.051], [9.732, 6.935, 18.039], [3.661, 6.384, 19.71], [8.601, 3.57, 16.286], [6.045, 1.102, 18.477], [8.513, 10.096, 12.142], [1.685, 9.223, 15.315]]}, "run_times": ["melt and quench of 2 cells with the learned potential PET-MAD, 64 runs (163 atoms): 2,232 to 5,127 s each on 4 vCPUs (AMD EPYC, Intel Xeon).", "r²SCAN relaxation, 123 runs (163 atoms): 96 to 1,731 s each on 16 vCPUs (AMD EPYC, Intel Xeon).", "HSE06 single point, 3 runs (163 atoms): 412 to 767 s each on 16 vCPUs (AMD EPYC, Intel Xeon)."]}